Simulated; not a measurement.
{"formula": "CePd5Ge3", "space_group": "Pnma", "property": "Bader charges", "method": {"name": "r²SCAN, with Bader's analysis of the density", "program": "our DFT code", "known_error": "In our tests on over 100 crystals, our DFT code's and VASP's mean charges of an element differed by 0.01 e in the median, and by about 0.3 e at most, in perchlorates, where our DFT code's match a calculation with all the electrons."}, "notes": ["Sites are numbered by element in the order of the structure's list, and are given only where an element's atoms differ by 0.05 e or more.", "A Bader charge is not an oxidation state: in a salt it's usually smaller, and in an alloy it also counts how the atoms share the space.", "Our own script averages the atoms' charges, and gives any maximum of the density on a bond between two like atoms of a non-metal or metalloid to those atoms.", "Electrons between the atoms, as in an electride, count as an atom's unless the density has a maximum there.", "The remaining notes are on the crystal's structure and ground state.", "r²SCAN leaves the 4f electron of trivalent Ce at the Fermi level, which can make an insulator a metal. A partly filled 4f shell has several states in r²SCAN, and a calculation can end in one that is up to 0.1 eV per atom above the lowest.", "r²SCAN can give a metal moments that are too large, or that the real one lacks, and can choose the wrong order."], "caution": "The crystal's structure or ground state is in some doubt; see the notes after the results.", "structure": {"cell": {"a": 20.296, "b": 4.138, "c": 7.322}, "sites": [["Ce", "4c", 0.1455, 0.25, 0.1221], ["Pd", "4c", 0.0135, 0.25, 0.3796], ["Pd", "4c", 0.1154, 0.25, 0.6457], ["Pd", "4c", 0.2949, 0.25, 0.9293], ["Pd", "4c", 0.3003, 0.25, 0.3239], ["Pd", "4c", 0.4941, 0.25, 0.6285], ["Ge", "4c", 0.2375, 0.25, 0.6254], ["Ge", "4c", 0.4151, 0.25, 0.907], ["Ge", "4c", 0.4245, 0.25, 0.3492]], "relaxed_in": "r²SCAN", "starting_structure": "a calculated one from the Materials Project"}, "values": {"mean_charges_e": {"Ce": 1.58, "Pd": -0.41, "Ge": 0.15}, "charges_of_unlike_sites_e": {"Pd1": -0.38, "Pd2": -0.27, "Pd3": -0.53, "Pd4": -0.48, "Pd5": -0.38, "Ge1": 0.11, "Ge2": 0.17, "Ge3": 0.17}, "mean_basin_volumes_Å3": {"Ce": 20.3, "Pd": 17.6, "Ge": 15.2}}, "ground_state": {"method": "r²SCAN", "program": "our DFT code", "energy_above_hull_meV_per_atom": 0, "magnetic_order": "ferromagnetic", "kind_of_order_is_decided_in_this_method": false}, "notes_on_the_results": {"notes": ["The remaining notes are on the crystal's structure and ground state.", "The magnetic order is undecided, since the runs disagree on how the lowest states rank.", "The magnetic order is in doubt, since the runs that ranked the orders may have filled the orbitals differently."]}, "run_times": {"this_property": ["Our DFT code, r²SCAN single point with Bader charges (36 atoms, 160 k-points, spin-polarised): 11 min on 16 vCPUs (Intel Xeon)."]}}